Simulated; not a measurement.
{"formula": "Ca4N2S", "space_group": "Cmcm", "property": "surface energy and band edges", "of": {"face": "(0 0 1)", "terminations": ["Ca, with N at 0.42 Å beneath it as cut", "CaS, with Ca at 1.74 Å beneath it as cut"]}, "method": {"name": "r²SCAN on a slab, with HSE06 for the band edges that are marked so", "program": "dft", "known_error": "In our tests on ten faces, ionisation energies were on average 0.4 eV off in HSE06 and 0.8 in r²SCAN, and up to 1.1 and 1.7 too low (MgO), and seven faces' affinities 0.3 and 0.4 eV off on average, and up to 0.9 and 1.2; the surface energy is untested."}, "notes": ["The band edges are the crystal's own, and leave out the face's states in the gap, which either side may hold.", "The cut breaks 13.5 Ca–S (2.95 to 3.27 Å) and 4.5 Ca–N (2.37 Å) bonds per nm², for the two new faces together.", "The slab's two sides differ, so its energy and stress are their means, and any pair of numbers is in the order of the terminations.", "The slab is bare and stoichiometric. A learned potential (PET-OMat) chose its cut and starting positions, from which r²SCAN relaxed it, with its middle held. A reconstruction may have been missed.", "The remaining notes are on the crystal's structure and ground state.", "The gap in r²SCAN is typically 20 to 30% too narrow, by our tests."], "structure": {"cell": {"a": 3.667, "b": 12.106, "c": 11.931}, "sites": [["Ca", "4a", 0, 0, 0], ["Ca", "4c", 0, 0.4439, 0.25], ["Ca", "8f", 0, 0.2642, 0.604], ["N", "8f", 0, 0.3639, 0.069], ["S", "4c", 0, 0.1111, 0.25]], "relaxed_in": "r²SCAN", "starting_structure": "a calculated one from the Alexandria database", "slab": {"atoms": 28, "thickness_A": 23.9, "surface_cell": {"a": 3.67, "b": 6.32, "gamma": 73.1}}}, "values": {"mean_surface_energy_J_per_m2": 0.84, "ionisation_energy_eV": [2.47, 2.77], "electron_affinity_eV": [1.1, 1.4], "ionisation_energy_hse06_eV": [2.77, 3.14], "electron_affinity_hse06_eV": [0.87, 1.24], "empty_surface_states_below_conduction_bottom_eV": 0.56, "mean_tensile_surface_stress_averaged_over_directions_N_per_m": 0.1, "outer_atoms_move_out_from_slab_middle_A": [{"Ca": 0.02}, {"Ca": -0.15, "S": -0.19}]}, "ground_state": {"method": "r²SCAN", "program": "dft", "energy_above_hull_meV_per_atom": 17, "magnetic_order": "none"}, "notes_on_the_results": {"notes": ["Another cut of this face gives 0.93 J/m²."]}, "run_times": {"this_property": ["The learned potential PET-OMat, first guess at the structure, which DFT may not use (14 atoms): 11 s on 4 vCPUs (AMD EPYC).", "The learned potential PET-OMat, screening and relaxations of candidate slabs, 3 runs (at most 128 atoms): from 40 s (1 face) to 6.9 min (14 faces) on 16 vCPUs, summing to 8.3 min.", "r²SCAN relaxation in a fixed cell, 6 runs (cell with vacuum): from 25 s (28 atoms, 10 k-points, 6 steps) to 50 s (56 atoms, 12 k-points, 5 steps) on 16 vCPUs (AMD EPYC), summing to 3.6 min.", "r²SCAN relaxation in a fixed cell (14 atoms, 15 k-points, cell with vacuum, 5 steps): 27 s on 4 vCPUs (AMD EPYC).", "r²SCAN single point, 10 runs: from 9 s (28 atoms, 72 k-points) to 45 s (56 atoms, 24 k-points, cell with vacuum) on 16 vCPUs, summing to 4.1 min.", "r²SCAN single point, 6 runs: from 12 s (14 atoms, 54 k-points) to 31 s (28 atoms, 10 k-points, cell with vacuum) on 4 vCPUs (AMD EPYC), summing to 1.9 min.", "r²SCAN single point with band energies, 3 runs (cell with vacuum): from 53 s (28 atoms, 64 k-points, bands at 32 k-points) to 84 s (84 atoms, 6 k-points, bands at 14 k-points) on 16 vCPUs (AMD EPYC), summing to 3.6 min.", "r²SCAN single point with band energies, 2 runs (14 atoms, bands at 1 k-point): 8 s (24 k-points) and 14 s (96 k-points) on 4 vCPUs (AMD EPYC).", "HSE06 single point with band energies (14 atoms, 96 k-points, bands at 1 k-point): 35 s on 16 vCPUs (AMD EPYC).", "HSE06 single point, 3 runs (cell with vacuum): from 22 s (14 atoms, 15 k-points) to 2.4 min (56 atoms, 4 k-points) on 16 vCPUs, summing to 4.0 min.", "Together these used 6.6 vCPU-hours.", "These runs were for 4 cuts of its faces together."]}}